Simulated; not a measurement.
{"formula": "GeSi", "space_group": "F-43m", "property": "vacancy", "of": {"defect": "Si vacancy", "charge": 0}, "method": {"name": "r²SCAN supercell, relaxed in a fixed cell", "program": "dft", "known_error": "In 25 pure metals the vacancy's energy was 0.3 eV from the measured one on average and up to 1.1 eV off, and five vacancies other than O's in compounds with a gap were 0.2 to 1.1 eV too low; no alloy or metallic compound was checked, and of magnetic compounds only two oxides, whose O vacancies were 0.3 and 0.9 eV too high."}, "notes": ["It is in a supercell of 64 atoms that repeats every 11.1 Å.", "Only the neutral defect was calculated, though in a crystal with a gap a charged one may cost less."], "caution": "Some of these results are doubtful; see the notes after them.", "structure": {"cell": {"a": 5.545}, "sites": [["Ge", "4a", 0, 0, 0], ["Si", "4c", 0.25, 0.25, 0.25]], "relaxed_in": "r²SCAN", "starting_structure": "a calculated one from the Materials Project"}, "values": {"formation_energy_with_its_atom_put_in_its_element_eV": 3.15, "the_same_with_no_atom_moved_eV": 3.31, "element_as": "Si (space group Fd-3m)", "change_of_net_moment_muB": 0.0}, "ground_state": {"method": "r²SCAN", "program": "dft", "energy_above_hull_meV_per_atom": 13, "magnetic_order": "none"}, "notes_on_the_results": {"notes": ["The energy with no atom moved is rough, since it adds the gain by relaxing as found on the relaxation's coarser k-points.", "Relaxing moves the nearest atoms: 4 Ge by 0.17 Å inwards.", "The crystal's gap in r²SCAN is 0.78 eV, and the vacancy leaves 4.0 empty states in it, about 0.3 eV above the valence band (from −0.3 to 0.5 eV in this cell).", "The final run's finer k-points raised the vacancy's energy by 0.18 eV, which is included. A learned potential (PET-OMat) gave DFT its first guess, and found no other low minimum by pushing the atoms around this vacancy.", "The crystal lies above a mixture that has elemental Si, so Si's chemical potential in it may be above the element's, which would raise the energy by as much.", "The remaining notes are on the crystal's structure and ground state.", "At its size, the gap in r²SCAN is typically 20 to 40% too narrow, by our tests, and can be under half the real one."]}, "run_times": {"this_property": ["The learned potential PET-OMat, relaxations of a supercell with a vacancy (63 atoms, 1 defect position): 28 s on 16 vCPUs (AMD EPYC).", "r²SCAN relaxation in a fixed cell, 3 runs (2×2×2 k-mesh): from 50 s (64 atoms, 4 steps) to 65 s (63 atoms, 5 steps) on 4 vCPUs, summing to 3.0 min.", "r²SCAN single point, 5 runs: from 3 s (2 atoms, 256 k-points) to 9.1 min (63 atoms, 32 k-points, spin-polarised) on 4 vCPUs, summing to 13 min.", "r²SCAN single point (63 atoms, 32 k-points, spin-polarised): 49 s on 16 vCPUs (AMD EPYC).", "Together these used 85 vCPU-minutes.", "Its runs, timed or not, include those on the perfect crystal, but not any shared ones behind its element's energy."]}}